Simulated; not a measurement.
{"formula": "HgC4N2H4Br2", "space_group": "C2/m", "property": "refractive index and optical absorption", "method": {"name": "r²SCAN+rVV10 by independent particles, moved to HSE06's gap, without excitons, local fields, phonons or spin–orbit coupling", "program": "dft", "known_error": "In our tests on 54 crystals with direct gaps over 1.2 eV, it missed the refractive index measured below the gap by 3% on average, while Abbe numbers were about a quarter too high, and absorption near the edge was often only half the measured."}, "notes": ["Local fields would lower the index and the absorption most for light polarised perpendicular to its layers. In our tests on four layered semiconductors, that index less the one within the layers was 0.2 to 0.6 too high, so a large birefringence may be half the real one, and a small one many times too small or of the wrong sign. If p, d or f levels of Hg form a band edge, spin–orbit coupling mixes them, which can shrink the spread between polarisations.", "The onsets share the error of HSE06's gap. In our tests on 150 semiconductors to which it gave 1 to 4 eV, HSE06 missed the measured gap by 0.3 eV on average, and was up to about 1 eV too narrow in ionic ones.", "Coordinates of k are in the reciprocal axes of the conventional cell.", "The remaining notes are on the crystal's structure and ground state.", "The gap in r²SCAN+rVV10 is typically 20 to 30% too narrow, by our tests."], "caution": "Some of these results are doubtful; see the notes after them.", "values": {"refractive_index_at_long_wavelengths": 1.95, "electronic_permittivity": 3.8, "refractive_index_at_589_nm": 2.02, "refractive_index_at_589_nm_by_polarisation": {"nearly perpendicular to the ab plane": 1.92, "along b": 1.96, "at 6° from a": 2.17}, "birefringence_at_long_wavelengths": 0.214, "birefringence_at_589_nm": 0.251, "abbe_number": 17, "onset_of_direct_absorption_at_1_per_μm_eV": 3.43, "onset_above_band_gap_eV": 0.36, "onset_of_direct_absorption_at_10_per_μm_eV": 3.55, "direct_absorption_at_589_nm_per_μm": 0, "efficiency_of_an_ideal_solar_cell_0.5_μm_thick_by_direct_absorption_percent": 1.4}, "structure": {"cell": {"a": 12.265, "b": 7.67, "c": 3.905, "beta": 94.79}, "sites": [["Hg", "2a", 0, 0, 0], ["C", "8j", 0.0881, 0.4094, 0.9233], ["N", "4g", 0, 0.3207, 0], ["H", "8j", 0.159, 0.3357, 0.859], ["Br", "4i", 0.1637, 0, 0.5308]], "relaxed_in": "r²SCAN+rVV10", "starting_structure": "a measured one from the Crystallography Open Database"}, "ground_state": {"method": "r²SCAN+rVV10", "program": "dft", "energy_above_hull_meV_per_atom": 249, "magnetic_order": "none"}, "notes_on_the_results": {"notes": ["Every transition is moved up by 0.89 eV, which makes the least direct gap 3.43 eV, as in HSE06. The band gap in HSE06 is 3.07 eV, and without phonons nothing is absorbed between the two.", "The transition across r²SCAN+rVV10's least direct gap, at the zone-boundary point k = (1, 0, −0.5), is allowed: its Kane energy 2|p|²/m is 1.14 eV, as a mean over polarisations.", "Some polarisation reaches 1 per μm at 3.43 eV, and at 4.06 eV all of them do, a spread of 0.63 eV. The first polarisation lies nearly perpendicular to the bc plane and the last along b, 90° apart.", "Up to 10 eV, the mean ε₂, smoothed, has 6 peaks, of which the lowest in energy and the most prominent are 1.7 at 3.7 eV, 4.5 at 5.2 eV, 4.3 at 6.6 eV and 4.5 at 8.3 eV.", "Sunlight (AM1.5G) offers 1.5 mA/cm² above the band gap of 3.07 eV, of which a film 500 nm thick on a mirror, with no reflection at its front, absorbs 0.5 by direct transitions. With only the radiative loss of a perfect absorber with that gap, a film's efficiency would be 1.4%. With so indirect a gap a real film also absorbs with a phonon's help, as silicon does, and could be far more efficient.", "Spin–orbit coupling, which is left out, narrows the least direct gap by 0.05 eV, and may move the onsets by as much.", "The remaining notes are on the crystal's structure and ground state.", "Learned potentials relaxed some other structures of this formula and put them higher, and DFT didn't calculate them, so one may still be lower."]}, "run_times": {"this_property": ["HSE06 single point with band energies (13 atoms, 54 k-points, bands at 7 k-points): 15 s on 16 vCPUs (AMD EPYC).", "r²SCAN+rVV10 single point with independent-particle optics, 2 runs (13 atoms, 96 k-points): 16 s (1 k-point for the optics, 21 empty bands) and 2.2 min (40 empty bands) on 4 vCPUs (AMD EPYC).", "Together these used 14 vCPU-minutes."]}}